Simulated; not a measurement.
{"material": "amorphous Si₉₄Zr₆ oxynitride with 91% N", "family": "silicate glasses and oxynitrides", "design": {"base": "Si", "second": "Zr", "second_percent": 6, "third": null, "third_percent": 0, "fourth": null, "fourth_percent": 0, "nitrogen": 91}, "nominal_atomic_percent": {"N": 52.68, "O": 5.21, "Si": 39.59, "Zr": 2.53}, "method": "One cell of this glass, which learned potentials quenched from the melt and DFT then relaxed. One cell's values scatter about the glass's. Springs kept the hot anions from pairing. So fast a quench leaves more disorder than a real glass has, and the composition may really crystallise or unmix. VASP then calculated the cells in r²SCAN+rVV10 at one k-point, without spin. A cell counts as relaxed if no force is over 0.15 eV/Å. A learned potential proposes how the ions follow a strain or a field, and directions in which it slides are pinned. That can leave one cell's modulus a fifth too high. The moduli are Voigt's averages, an upper bound. Neighbours are counted within 1.32 times the cation's usual distance to its three nearest anions, and their means are over the cations. The mean bond length averages each kind of bond's median. The formation energy is from the elements' crystals and molecules, whose runs had their own cutoff and k-meshes, with no correction. The electrons' responses are plain r²SCAN's. The spectrum is of independent electrons on a finer mesh, with the empty bands raised by HSE06's shift. Tauc's line is fitted where α is 30,000 to 200,000 per cm, and no gap is given where it ends well below the cells' lowest transitions. The index is at 633 nm, from ε∞ in a finite field, with that spectrum's dispersion.", "check_against_measurements": {"summary": "Against measurements on dense films and bulk glasses of oxides and oxynitrides, this method's mean error, and its root-mean-square error in a change, were: density 1% low and 5% (45 cases); Young's modulus 18% low and 21% (29 cases); index 1% high and 3% (34 cases); dielectric constant κ 3% low and 37% (76 cases); Tauc gap 13% low and 23% (31 cases, and 1 with no value). Over amorphous materials of all sorts, they were 1% high and 2% for 50 bond lengths, and 1% high and 13% for 53 coordination numbers. No formation energy or thermal conductivity was compared.", "properties": {"density": {"bar": "met", "least_change_taken_as_resolved": "12%"}, "Young's modulus": {"bar": "missed, with an error in a change of 21% (23% among films), against a bar of 11% and 64% for predicting no change", "least_change_taken_as_resolved": "26%"}, "refractive index": {"bar": "missed, with an error in a change of 4.1% among films, against a bar of 3.5% and 19% for predicting no change", "least_change_taken_as_resolved": "7%"}, "dielectric constant κ": {"bar": "missed, with an error in a change of 37% (45% among films), against a bar of 15% and 90% for predicting no change", "least_change_taken_as_resolved": "45%"}, "Tauc gap": {"bar": "missed, with an error in a change of 23%, against a bar of 9% and 39% for predicting no change", "least_change_taken_as_resolved": "26%"}, "mean bond length": {"bar": "missed, with an error in a change of 2.7% among films, against a bar of 2% and 22% for predicting no change", "least_change_taken_as_resolved": "4%"}, "mean coordination number": {"bar": "missed, with an error in a change of 13% (15% among films), against a bar of 10% and 69% for predicting no change", "least_change_taken_as_resolved": "17%"}}}, "atoms_in_the_cell": {"N": 54, "O": 5, "Si": 40, "Zr": 3}, "density_g_per_cm3": 3.357, "youngs_modulus_gpa": 244.269, "mean_coordination": 4.233, "mean_bond_length_angstrom": 1.802, "formation_energy_ev_per_atom": -1.286, "static_dielectric_constant": 10.661, "refractive_index": 2.107, "tauc_gap_ev": 3.713, "bulk_modulus_gpa": 164.698, "shear_modulus_gpa": 97.488, "electronic_dielectric_constant": 4.294, "hse06_gap_between_levels_at_gamma_ev": 4.043, "failures": [], "structure_from_the_learned_potential": {"cubic_cell_side_angstrom": 10.34, "positions_angstrom": {"N": [[9.406, 9.254, 4.002], [0.573, 2.218, 0.263], [2.782, 7.87, 7.077], [1.6, 6.296, 8.767], [7.989, 8.699, 6.689], [1.955, 5.447, 6.293], [5.974, 10.329, 8.436], [2.447, 4.231, 0.513], [3.584, 7.865, 9.69], [0.106, 7.883, 6.029], [1.265, 6.816, 2.621], [6.272, 1.405, 1.42], [1.399, 10.296, 6.059], [4.875, 3.902, 1.803], [3.51, 1.374, 1.186], [0.215, 5.178, 4.573], [5.633, 8.289, 1.118], [3.033, 4.73, 3.834], [5.079, 5.584, 10.301], [2.915, 7.523, 4.669], [4.79, 2.816, 9.629], [3.872, 6.482, 1.965], [8.287, 8.522, 9.889], [8.471, 3.356, 4.214], [8.833, 6.528, 2.62], [6.849, 2.344, 6.367], [7.723, 9.422, 2.16], [1.489, 2.673, 5.456], [9.454, 1.451, 2.507], [8.102, 6.028, 5.609], [7.608, 5.729, 0.007], [0.428, 1.554, 7.986], [10.119, 4.738, 10.103], [9.268, 3.611, 6.664], [8.338, 2.98, 9.105], [6.249, 7.463, 8.508], [2.768, 8.97, 1.753], [9.402, 1.026, 5.683], [4.939, 10.105, 3.123], [4.031, 1.261, 6.148], [0.882, 9.124, 8.781], [5.128, 2.474, 3.991], [7.268, 0.867, 4.071], [9.141, 0.505, 10.056], [6.739, 7.711, 3.668], [0.15, 4.105, 2.309], [5.026, 9.128, 6.502], [0.225, 9.572, 1.268], [3.025, 0.394, 8.403], [6.052, 5.155, 3.72], [9.12, 6.567, 8.254], [6.456, 4.514, 7.856], [5.317, 6.575, 5.888], [4.153, 5.445, 8.099]], "O": [[2.515, 0.722, 3.705], [2.286, 3.558, 8.206], [4.622, 3.896, 5.991], [0.315, 7.469, 0.226], [8.092, 3.632, 1.426]], "Si": [[5.91, 1.214, 3.111], [8.011, 1.917, 5.158], [3.795, 4.994, 1.039], [10.184, 0.867, 1.12], [10.065, 9.639, 5.564], [1.674, 7.159, 5.937], [0.065, 2.242, 6.418], [9.101, 3.139, 2.653], [5.237, 5.163, 6.779], [8.471, 4.3, 10.307], [1.734, 4.348, 4.991], [8.427, 8.059, 3.157], [9.079, 4.625, 5.249], [2.44, 1.153, 5.286], [5.214, 2.386, 5.705], [7.765, 7.035, 9.264], [3.373, 0.17, 2.408], [4.09, 7.843, 5.949], [6.086, 8.941, 2.63], [8.919, 7.294, 6.655], [0.058, 6.212, 9.364], [4.731, 4.078, 3.516], [2.828, 6.425, 3.353], [7.715, 3.359, 7.524], [2.412, 5.104, 7.87], [9.707, 1.911, 9.268], [6.49, 8.908, 7.433], [1.442, 0.103, 7.795], [2.183, 7.919, 8.657], [5.262, 4.317, 9.103], [10.295, 5.729, 2.946], [1.188, 8.22, 1.625], [4.934, 2.336, 0.948], [4.802, 6.827, 9.099], [4.474, 0.148, 7.467], [9.885, 9.107, 10.004], [3.958, 7.989, 1.025], [6.603, 6.378, 4.76], [0.864, 3.904, 0.787], [8.547, 0.178, 3.208]], "Zr": [[6.971, 10.139, 10.304], [2.71, 2.146, 9.596], [6.446, 6.017, 1.801]]}}, "structure_relaxed_by_dft": {"cubic_cell_side_angstrom": 10.337, "positions_angstrom": {"N": [[9.42, 9.246, 3.983], [0.569, 2.22, 0.258], [2.781, 7.87, 7.082], [1.6, 6.289, 8.768], [7.987, 8.701, 6.69], [1.946, 5.442, 6.289], [5.977, 10.325, 8.445], [2.441, 4.232, 0.526], [3.582, 7.862, 9.695], [0.099, 7.886, 6.029], [1.271, 6.804, 2.606], [6.277, 1.409, 1.421], [1.395, 10.295, 6.052], [4.885, 3.916, 1.809], [3.514, 1.381, 1.188], [0.21, 5.176, 4.573], [5.636, 8.277, 1.112], [3.029, 4.724, 3.826], [5.068, 5.584, 10.295], [2.915, 7.511, 4.674], [4.789, 2.822, 9.632], [3.883, 6.482, 1.971], [8.287, 8.522, 9.891], [8.461, 3.357, 4.215], [8.836, 6.523, 2.609], [6.842, 2.338, 6.366], [7.72, 9.416, 2.163], [1.487, 2.673, 5.452], [9.445, 1.454, 2.495], [8.098, 6.026, 5.61], [7.588, 5.72, 10.328], [0.421, 1.543, 7.979], [10.113, 4.735, 10.108], [9.259, 3.601, 6.657], [8.335, 2.98, 9.102], [6.247, 7.463, 8.499], [2.77, 8.966, 1.77], [9.402, 1.017, 5.675], [4.944, 10.098, 3.114], [4.019, 1.271, 6.15], [0.879, 9.122, 8.775], [5.139, 2.472, 3.99], [7.277, 0.865, 4.068], [9.143, 0.5, 10.045], [6.742, 7.706, 3.667], [0.145, 4.093, 2.319], [5.019, 9.14, 6.502], [0.24, 9.574, 1.258], [3.023, 0.398, 8.405], [6.049, 5.152, 3.732], [9.12, 6.575, 8.26], [6.45, 4.513, 7.848], [5.317, 6.587, 5.889], [4.149, 5.445, 8.09]], "O": [[2.518, 0.73, 3.7], [2.296, 3.554, 8.212], [4.631, 3.909, 5.967], [0.316, 7.469, 0.227], [8.077, 3.658, 1.436]], "Si": [[5.918, 1.21, 3.114], [8.009, 1.916, 5.159], [3.787, 4.998, 1.041], [10.178, 0.866, 1.114], [10.06, 9.631, 5.552], [1.671, 7.159, 5.941], [0.066, 2.237, 6.413], [9.089, 3.139, 2.653], [5.237, 5.172, 6.774], [8.463, 4.301, 10.296], [1.73, 4.345, 4.985], [8.428, 8.051, 3.154], [9.072, 4.624, 5.247], [2.434, 1.155, 5.284], [5.209, 2.384, 5.701], [7.757, 7.039, 9.261], [3.38, 0.17, 2.406], [4.086, 7.849, 5.952], [6.087, 8.925, 2.626], [8.912, 7.292, 6.657], [0.061, 6.206, 9.367], [4.731, 4.077, 3.532], [2.829, 6.423, 3.349], [7.706, 3.357, 7.52], [2.41, 5.104, 7.861], [9.707, 1.91, 9.261], [6.485, 8.907, 7.433], [1.445, 0.099, 7.788], [2.182, 7.913, 8.664], [5.26, 4.323, 9.096], [10.295, 5.725, 2.944], [1.187, 8.215, 1.621], [4.941, 2.347, 0.954], [4.798, 6.828, 9.095], [4.471, 0.16, 7.471], [9.889, 9.104, 9.996], [3.959, 7.991, 1.032], [6.598, 6.379, 4.761], [0.858, 3.902, 0.797], [8.552, 0.173, 3.205]], "Zr": [[6.977, 10.136, 10.31], [2.72, 2.148, 9.597], [6.432, 5.964, 1.79]]}}, "run_times": ["melt and quench on the learned potential PET-MAD-S 1.6 (with VASP's single points, to correct its pressure), 6 runs (100 to 102 atoms): 6,514 to 6,930 s each on 4 vCPUs (AMD EPYC).", "r²SCAN+rVV10 relaxation in VASP, 6 runs (100 to 102 atoms): 202 to 296 s each on 16 vCPUs (AMD EPYC, Intel Xeon).", "r²SCAN response to a field in VASP, 4 runs (100 to 102 atoms): 474 to 1,541 s each on 16 vCPUs (AMD EPYC, Intel Xeon).", "r²SCAN+rVV10 force constants in VASP, 4 runs (100 to 102 atoms): 365 to 477 s each on 16 vCPUs (AMD EPYC).", "r²SCAN+rVV10 elastic constants in VASP, 6 runs (100 to 102 atoms): 622 to 1,457 s each on 16 vCPUs (AMD EPYC, Intel Xeon).", "HSE06 levels in VASP, 4 runs (100 to 102 atoms): 122 to 154 s each on 16 vCPUs (AMD EPYC, Intel Xeon).", "r²SCAN optical spectrum in VASP, 4 runs (100 to 102 atoms): 373 to 548 s each on 16 vCPUs (AMD EPYC, Intel Xeon)."]}